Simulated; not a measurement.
{"material": "amorphous SiO₂/largely crystalline HfO₂ with an oxide layer of 75% Ac and 25% Mg", "family": "dipole layers between amorphous silica and largely crystalline hafnia", "design": {"dopant": "Mg", "codopant": "Ac", "share": 75}, "added_cations_1e14_per_cm2": {"Ac": 5.44, "Mg": 1.81}, "method": "Learned potentials made this structure. NEP89 quenched the two films, and PET-MAD relaxed them, and then, with every mass set to 25 u, melted the middle of the stack at 5000 K, held it at 3200 K for 4.5 ps, cooled it to 1400 K in 9 ps and then to 100 K, and relaxed it. r²SCAN at 500 eV (PAW, Γ point, dipole correction) then relaxed it for up to 12 steps, towards 0.12 eV/Å. Atoms tagged 0 stayed where the potentials put them, and those tagged 2 moved as one body. The undoped stacks' and crystalline oxides' values were calculated beforehand in the DFT code, with the same PAW files. A threshold shift is the vacuum step of a blank, which is the same stack with a layer of HfO₂, less this stack's.", "check_against_measurements": "This method missed its check: for six elements, differences between mean shifts were 0.32 V off, where 0.25 was allowed and predicting no change gives 0.44. That supports a large change's direction, and not its size. The other quantities are unchecked. No measured shift was compared for Ac.", "limits": "There is no silicon channel, gate metal or fixed charge, and the layer was put at the interface by hand. The potentials have no explicit long-range electrostatics. PET-MAD's energies favour large dipoles more than r²SCAN's do, so it probably exaggerates differences between layers. The slab's free faces can set its gap. The melt's height is fixed by an assumed volume for each oxide, which the added thickness mostly repeats.", "note": "This is one small glass. Its step scatters from glass to glass by 0.6 to 1.2 V, depending on the layer, so only the mean of many is a prediction. A state's shares are as the DFT code divides it among the atoms, and another division would give other shares.", "zero_of_the_shifts": "The blank only adds HfO₂ to HfO₂, which should shift nothing, yet its vacuum step lies 0.26 ± 0.05 V from that of the stack with no layer, for an unknown cause. So the zero of these shifts is unsure by about that much, and those from the blank were mostly more negative than the measured ones.", "threshold_shift_of_all_cells_V": {"mean": -0.437, "standard_error": 0.076, "cells": 127, "mean_from_the_stack_with_no_layer": -0.168}, "r2SCAN": {"vacuum_step_hafnia_less_silica_eV": -1.003, "slab_gap_eV": 4.195, "highest_filled_state_shares": {"O": 0.95, "Si": 0.0, "Hf": 0.04, "Ac": 0.0, "Mg": 0.0}, "lowest_empty_state_shares": {"O": 0.62, "Si": 0.02, "Hf": 0.22, "Ac": 0.12, "Mg": 0.01}, "threshold_shift_V": -0.292, "largest_force_left_eV_per_angstrom": 1.117, "dopants": {"Ac": {"effective_coordination_number": 5.91, "oxygen_bond_angstrom": 2.54, "share_of_its_oxygens_on_Si": 0.37, "share_of_its_oxygens_on_Hf": 0.63}, "Mg": {"effective_coordination_number": 3.5, "oxygen_bond_angstrom": 1.958, "share_of_its_oxygens_on_Si": 0.71, "share_of_its_oxygens_on_Hf": 0.29}}, "Si_O_Si_bridges": 43, "oxygens_on_one_Si": 10, "O_O_bonds": 0}, "structure_from_the_learned_potentials": {"cell_angstrom": [10.5, 10.5, 29.0], "elements": "O O Si O O O O Si O O O Si O O O Si O Si Si O O O O O O O Si O Si Si O O O Si O O Si O Si O Si O O O O Si O O Si O Si O O O O Si O O Si O O Si Si O O Si Si O Si Si O O O O Hf O O O O O O O O O Hf Hf O Hf Hf O O Hf O Hf O O O Hf O Hf Hf O O O O O O Hf Hf O O O Hf Hf O O Hf O Hf O O Hf O O O Hf O O O O Hf Hf O Hf O O O Hf O O O O Hf Hf Ac Mg O O O O O O Mg O O O Ac Ac Ac Ac O O Ac", "tags": "1000100110000110010010110010011010101111100110011111001110000100111100112212111222122212111221121121212122212211121212112222122111122211211121211111111111111111111", "positions_angstrom": [[6.359, 9.023, 9.689], [10.329, 9.98, 5.254], [3.38, 1.358, 5.957], [6.757, 5.049, 8.151], [3.629, 9.316, 9.92], [6.169, 8.656, 5.454], [4.841, 9.188, 7.636], [6.132, 8.063, 13.381], [1.327, 6.626, 13.583], [3.032, 5.545, 5.029], [8.821, 7.913, 5.33], [7.364, 7.682, 5.997], [7.902, 3.769, 6.182], [3.133, 5.984, 11.629], [3.005, 2.264, 10.16], [0.332, 0.782, 6.072], [10.494, 8.426, 7.362], [4.11, 2.099, 8.979], [10.331, 9.633, 8.451], [9.469, 2.91, 8.178], [9.13, 4.917, 10.118], [4.723, 3.605, 8.778], [5.43, 5.597, 10.26], [5.144, 0.867, 9.354], [10.488, 4.592, 6.474], [1.016, 7.548, 5.063], [9.958, 3.672, 9.499], [3.54, 8.05, 5.691], [9.413, 3.357, 6.617], [4.783, 5.968, 11.681], [10.438, 2.608, 15.09], [0.295, 0.471, 7.676], [1.202, 2.664, 12.215], [10.304, 8.426, 5.732], [5.437, 7.398, 12.078], [1.853, 0.997, 5.636], [2.19, 9.476, 10.637], [8.698, 6.254, 12.441], [7.609, 0.23, 13.228], [8.516, 7.42, 10.08], [2.496, 1.926, 11.676], [9.912, 2.078, 5.75], [6.963, 6.157, 5.694], [6.879, 3.316, 10.368], [0.852, 4.417, 8.959], [3.625, 4.202, 5.795], [1.872, 6.428, 7.194], [4.915, 8.724, 14.202], [7.754, 8.443, 9.075], [2.158, 0.292, 11.595], [6.012, 4.357, 9.415], [3.654, 1.989, 12.82], [3.558, 1.579, 7.564], [3.666, 2.724, 5.105], [7.347, 1.058, 11.815], [5.006, 9.747, 9.142], [5.248, 4.881, 12.766], [4.324, 0.111, 5.49], [2.386, 6.914, 5.71], [5.187, 4.408, 6.162], [7.48, 7.823, 7.597], [1.759, 6.768, 12.047], [4.714, 9.126, 6.035], [2.556, 3.998, 7.018], [0.909, 9.402, 9.665], [9.306, 6.289, 10.957], [7.975, 2.496, 11.275], [9.175, 0.343, 13.62], [6.7, 4.818, 6.539], [1.29, 4.928, 7.43], [2.109, 8.375, 11.843], [8.804, 9.698, 8.959], [6.395, 5.825, 23.907], [1.145, 8.579, 22.146], [5.983, 0.454, 16.46], [1.136, 5.851, 21.955], [4.957, 5.025, 17.888], [1.297, 10.054, 18.054], [10.073, 1.765, 19.225], [4.648, 8.581, 22.135], [4.647, 0.606, 21.95], [6.395, 0.575, 23.902], [6.174, 8.785, 16.966], [2.892, 5.826, 23.901], [9.897, 9.699, 22.444], [8.143, 1.862, 23.539], [5.274, 3.99, 15.355], [8.143, 7.111, 23.537], [1.036, 0.437, 19.861], [1.85, 3.133, 17.049], [7.937, 4.984, 17.924], [4.645, 1.864, 23.533], [4.643, 3.33, 22.144], [4.402, 1.191, 19.868], [6.686, 9.88, 20.255], [9.894, 8.264, 23.971], [4.518, 2.642, 18.377], [8.274, 0.844, 19.867], [6.392, 8.266, 23.958], [4.592, 5.914, 19.739], [4.644, 7.116, 23.528], [6.862, 2.14, 16.95], [6.392, 3.016, 23.968], [2.954, 9.916, 20.221], [1.14, 3.327, 22.144], [9.892, 5.822, 23.907], [8.15, 8.576, 22.146], [0.869, 4.252, 15.615], [9.89, 4.446, 22.437], [9.891, 3.014, 23.964], [6.315, 7.122, 19.675], [0.579, 5.476, 17.328], [8.046, 5.828, 19.884], [2.891, 4.447, 22.437], [9.809, 9.945, 20.353], [2.898, 8.266, 23.958], [3.133, 9.183, 18.186], [9.898, 0.574, 23.916], [3.849, 3.166, 16.524], [3.244, 8.782, 16.273], [2.892, 3.015, 23.964], [2.898, 9.698, 22.433], [8.15, 0.6, 21.959], [4.646, 5.851, 21.951], [6.733, 6.973, 14.438], [1.143, 1.862, 23.536], [2.899, 0.574, 23.9], [6.74, 0.538, 14.59], [6.577, 2.001, 19.75], [9.632, 4.685, 20.286], [6.403, 3.504, 18.354], [6.394, 4.447, 22.438], [8.141, 3.323, 22.144], [1.141, 7.113, 23.535], [3.094, 4.732, 20.298], [9.516, 5.446, 15.242], [8.142, 5.85, 21.955], [9.369, 6.383, 17.022], [6.37, 4.616, 20.208], [2.509, 1.886, 19.85], [1.14, 0.604, 21.955], [9.456, 2.438, 10.529], [6.401, 9.699, 22.433], [7.14, 8.698, 18.706], [4.726, 6.95, 16.08], [4.06, 3.694, 13.655], [8.754, 7.404, 18.783], [8.426, 3.143, 12.695], [2.752, 4.318, 14.993], [9.458, 8.169, 16.192], [0.888, 9.84, 14.762], [3.656, 7.331, 18.646], [10.132, 2.119, 13.175], [0.439, 6.573, 11.082], [8.061, 10.44, 18.032], [4.69, 10.492, 18.27], [7.4, 4.644, 14.146], [1.142, 3.92, 19.274], [9.853, 8.019, 13.878], [10.089, 0.347, 16.351], [7.317, 9.116, 12.942], [4.208, 1.294, 15.854], [3.05, 10.205, 14.134]]}, "structure_after_r2SCAN": {"cell_angstrom": [10.5, 10.5, 29.0], "elements": "O O Si O O O O Si O O O Si O O O Si O Si Si O O O O O O O Si O Si Si O O O Si O O Si O Si O Si O O O O Si O O Si O Si O O O O Si O O Si O O Si Si O O Si Si O Si Si O O O O Hf O O O O O O O O O Hf Hf O Hf Hf O O Hf O Hf O O O Hf O Hf Hf O O O O O O Hf Hf O O O Hf Hf O O Hf O Hf O O Hf O O O Hf O O O O Hf Hf O Hf O O O Hf O O O O Hf Hf Ac Mg O O O O O O Mg O O O Ac Ac Ac Ac O O Ac", "tags": "1000100110000110010010110010011010101111100110011111001110000100111100112212111222122212111221121121212122212211121212112222122111122211211121211111111111111111111", "positions_angstrom": [[6.363, 9.07, 9.665], [10.329, 9.98, 5.254], [3.38, 1.358, 5.957], [6.757, 5.049, 8.151], [3.602, 9.274, 9.951], [6.169, 8.656, 5.454], [4.841, 9.188, 7.636], [6.137, 8.474, 13.246], [1.263, 6.64, 13.628], [3.032, 5.545, 5.029], [8.821, 7.913, 5.33], [7.364, 7.682, 5.997], [7.902, 3.769, 6.182], [3.237, 6.16, 11.823], [2.802, 2.319, 9.875], [0.332, 0.782, 6.072], [10.494, 8.426, 7.362], [4.097, 2.119, 8.949], [10.331, 9.633, 8.451], [9.469, 2.91, 8.178], [9.155, 5.047, 10.109], [4.723, 3.605, 8.778], [5.251, 5.813, 10.109], [5.071, 0.867, 9.4], [10.488, 4.592, 6.474], [1.016, 7.548, 5.063], [9.912, 3.742, 9.504], [3.54, 8.05, 5.691], [9.413, 3.357, 6.617], [4.916, 6.227, 11.633], [10.297, 3.508, 14.846], [0.295, 0.471, 7.676], [1.094, 2.905, 11.881], [10.304, 8.426, 5.732], [5.614, 7.647, 11.938], [1.853, 0.997, 5.636], [2.169, 9.549, 10.676], [8.776, 6.578, 12.426], [7.595, 0.683, 13.251], [8.601, 7.521, 10.016], [2.374, 2.118, 11.413], [9.912, 2.078, 5.75], [6.963, 6.157, 5.694], [6.769, 3.589, 10.403], [0.826, 4.447, 8.945], [3.625, 4.202, 5.795], [1.872, 6.428, 7.194], [4.821, 9.175, 13.844], [7.76, 8.5, 9.048], [2.166, 0.452, 11.502], [5.905, 4.508, 9.4], [3.627, 2.402, 12.407], [3.558, 1.579, 7.564], [3.666, 2.724, 5.105], [7.164, 1.446, 11.872], [4.97, 9.746, 9.156], [5.457, 5.101, 12.637], [4.324, 0.111, 5.49], [2.386, 6.914, 5.71], [5.187, 4.408, 6.162], [7.48, 7.823, 7.597], [1.771, 6.862, 12.107], [4.714, 9.126, 6.035], [2.556, 3.998, 7.018], [0.883, 9.436, 9.693], [9.366, 6.415, 10.96], [7.846, 2.841, 11.339], [9.179, 0.856, 13.521], [6.7, 4.818, 6.539], [1.29, 4.928, 7.43], [1.984, 8.498, 11.93], [8.79, 9.762, 8.893], [6.523, 7.178, 23.782], [1.273, 9.932, 22.021], [6.176, 1.565, 16.49], [1.265, 7.204, 21.83], [5.247, 6.475, 17.997], [1.402, 11.294, 17.943], [10.144, 3.107, 19.193], [4.777, 9.933, 22.009], [4.776, 1.958, 21.824], [6.524, 1.927, 23.777], [6.29, 9.922, 17.0], [3.021, 7.179, 23.776], [10.026, 11.051, 22.319], [8.272, 3.214, 23.414], [4.951, 5.399, 15.53], [8.272, 8.463, 23.411], [1.109, 1.782, 19.705], [1.804, 4.29, 16.89], [8.042, 6.101, 17.81], [4.773, 3.216, 23.408], [4.772, 4.682, 22.019], [4.453, 2.538, 19.711], [6.86, 11.173, 20.144], [10.023, 9.616, 23.846], [4.497, 3.945, 18.128], [8.357, 2.162, 19.72], [6.521, 9.619, 23.833], [4.743, 7.282, 19.735], [4.773, 8.468, 23.403], [6.881, 3.467, 16.604], [6.521, 4.368, 23.843], [3.076, 11.289, 20.108], [1.269, 4.679, 22.018], [10.02, 7.174, 23.782], [8.279, 9.928, 22.021], [0.827, 5.142, 15.266], [10.018, 5.798, 22.311], [10.02, 4.366, 23.839], [6.517, 8.434, 19.737], [0.725, 6.68, 16.985], [8.162, 7.021, 19.749], [3.02, 5.8, 22.311], [9.896, 11.251, 20.208], [3.026, 9.618, 23.832], [3.248, 10.438, 18.114], [10.026, 1.926, 23.79], [3.706, 3.992, 16.195], [3.438, 9.905, 16.251], [3.021, 4.368, 23.838], [3.026, 11.051, 22.308], [8.279, 1.952, 21.833], [4.774, 7.203, 21.826], [6.704, 7.515, 14.413], [1.271, 3.215, 23.41], [3.028, 1.927, 23.775], [6.811, 1.121, 14.608], [6.614, 3.274, 19.515], [9.797, 5.999, 20.182], [6.376, 4.775, 18.144], [6.523, 5.8, 22.313], [8.27, 4.675, 22.019], [1.27, 8.465, 23.41], [3.252, 6.036, 20.206], [9.434, 6.312, 15.151], [8.27, 7.203, 21.83], [9.433, 7.394, 16.823], [6.513, 5.858, 20.134], [2.575, 3.232, 19.718], [1.269, 1.956, 21.83], [9.295, 2.604, 10.571], [6.53, 11.051, 22.308], [7.345, 9.895, 18.66], [4.865, 7.923, 16.125], [3.832, 4.178, 13.134], [8.892, 8.55, 18.575], [8.306, 3.585, 12.689], [2.555, 4.385, 14.492], [9.379, 9.127, 15.853], [1.026, 10.485, 14.552], [3.7, 8.64, 18.723], [10.074, 2.693, 13.021], [0.53, 6.588, 11.078], [8.074, 11.739, 17.849], [4.775, 11.796, 18.142], [7.422, 5.133, 14.308], [1.306, 5.297, 19.086], [9.97, 8.674, 13.613], [10.161, 1.089, 16.073], [7.342, 9.566, 12.922], [4.426, 2.247, 15.588], [3.264, 10.979, 14.089]]}, "run_times": ["melt and quench of 2 cells with the learned potential PET-MAD, 64 runs (163 atoms): 2,132 to 4,833 s each on 4 vCPUs (AMD EPYC, Intel Xeon).", "r²SCAN relaxation, 127 runs (163 atoms): 269 to 2,180 s each on 16 vCPUs (AMD EPYC, Intel Xeon).", "HSE06 single point, 4 runs (163 atoms): 701 to 1,604 s each on 16 vCPUs (AMD EPYC, Intel Xeon)."]}